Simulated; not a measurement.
{"formula": "Sc6Zn2Ga", "space_group": "Immm", "property": "electric field gradients and quadrupole couplings", "method": {"name": "r²SCAN", "program": "dft", "known_error": "In our tests on 74 crystals, 83 quadrupole couplings of various elements lay typically 10% from the measured ones, and within 25% four times in five, though small ones can be far off."}, "notes": ["The gradients are for atoms at rest. Vzz is the tensor's principal value of largest size. A coupling is the size of eQVzz/h, for the isotope's tabulated quadrupole moment Q (Stone, IAEA, INDC(NDS)-0833, 2021). A site's number counts its element's sites in the structure's order."], "caution": "Some of these results are doubtful; see the notes after them.", "structure": {"cell": {"a": 8.952, "b": 9.262, "c": 9.158}, "sites": [["Sc", "8l", 0, 0.1791, 0.2181], ["Sc", "8m", 0.3213, 0, 0.2681], ["Sc", "8n", 0.3018, 0.2452, 0], ["Zn", "4e", 0.1398, 0, 0], ["Zn", "4g", 0, 0.3698, 0], ["Ga", "2b", 0, 0.5, 0.5], ["Ga", "2c", 0.5, 0.5, 0]], "relaxed_in": "r²SCAN", "starting_structure": "a calculated one from the Alexandria database"}, "values": {"sites": {"Sc1": {"Vzz_1e21_V_per_m2": -0.77, "asymmetry": 0.43, "isotope": "45Sc", "quadrupole_coupling_size_MHz": 4.1, "highest_NQR_line_MHz": 0.861}, "Sc2": {"Vzz_1e21_V_per_m2": -3.16, "asymmetry": 0.87, "isotope": "45Sc", "quadrupole_coupling_size_MHz": 16.8, "highest_NQR_line_MHz": 3.31}, "Sc3": {"Vzz_1e21_V_per_m2": -2.37, "asymmetry": 0.46, "isotope": "45Sc", "quadrupole_coupling_size_MHz": 12.6, "highest_NQR_line_MHz": 2.64}, "Zn1": {"Vzz_1e21_V_per_m2": -6.23, "asymmetry": 0.11, "isotope": "67Zn", "quadrupole_coupling_size_MHz": 18.4, "highest_NQR_line_MHz": 5.5}, "Zn2": {"Vzz_1e21_V_per_m2": 6.0, "asymmetry": 0.51, "isotope": "67Zn", "quadrupole_coupling_size_MHz": 17.7, "highest_NQR_line_MHz": 5.08}, "Ga1": {"Vzz_1e21_V_per_m2": 1.31, "asymmetry": 0.65, "Vzz_axis": "along b", "isotope": "69Ga", "quadrupole_coupling_size_MHz": 5.43, "highest_NQR_line_MHz": 2.9}, "Ga2": {"Vzz_1e21_V_per_m2": -5.77, "asymmetry": 0.43, "Vzz_axis": "along b", "isotope": "69Ga", "quadrupole_coupling_size_MHz": 23.8, "highest_NQR_line_MHz": 12.3}}}, "ground_state": {"method": "r²SCAN", "program": "dft", "energy_above_hull_meV_per_atom": 65, "magnetic_order": "none"}, "notes_on_the_results": {"notes": ["By Löwdin's projections, Ga1's p orbital along the axis of Vzz holds 1.00 electrons, and the two across it 1.03 each on average; Ga2's p orbital along the axis of Vzz holds 1.12 electrons, and the two across it 1.05 each on average. These counts move charge from anions to cations, so they compare only between sites with like neighbours, and to about 0.03 electron. In our tests an imbalance of under 0.2 electron followed the gradient poorly.", "At Sc1, Sc2, Sc3, Zn1 and Zn2, a coarser mesh of k-points may change the gradient by up to a quarter, or by 0.04 × 10²¹ V/m² where it is small.", "Where the asymmetry is near 1, Vzz's sign and axis say little."]}, "run_times": {"this_property": ["r²SCAN single point with electric field gradients, 2 runs (18 atoms): 15 s (500 k-points) and 22 s (256 k-points) on 16 vCPUs.", "r²SCAN single point (18 atoms, 256 k-points): 15 s on 16 vCPUs (AMD EPYC).", "Together these used 14 vCPU-minutes."]}}